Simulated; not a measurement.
{"formula": "Co2MnS4", "space_group": "P4_122", "property": "orbital make-up of the electronic states", "method": {"name": "r²SCAN, with Löwdin's projections of the states", "program": "our DFT code", "known_error": "In our tests on 61 crystals, our DFT code and VASP agreed within 0.05 eV on a centre and 1 point on a share nine times in ten, but another choice of orbitals often changes a share by 10 to 60% of itself, and typically moves a centre by 0.1 eV, or by 0.3 for an early metal's d and 0.7 for a metal's p."}, "notes": ["Our DFT code projects the states on free atoms' orbitals, made orthogonal by Löwdin's method, and our own script averages over energy, so counts and shares are approximate.", "A shell's centre is the mean energy of the middle 80% of its filled states, over all its element's atoms, and its marks are the means around their 10% and 90% points. Its count includes its share of the bonds, so a formally empty shell has one too.", "Energies are from the Fermi level, and states are counted down to −12 eV, or −17 for S 3p. A shell may have gaps between its marks, so its centre is a mean and needn't be a level. Weight in a distant band can pull a mark far out, and the centre too.", "Densities of states are of both spins, and are converged to about 5%, except beside narrow peaks and in dips. Those at the Fermi level are averaged over about 0.1 eV, so beside a steep edge they take in its tail.", "The rest of the states lies in shells that aren't named, such as most elements' outer s, or in no orbital, as between the atoms. Most metals' empty p shells aren't projected on, so their neighbours' counts and shares take in part of that weight.", "The remaining notes are on the crystal's structure and ground state.", "Without a U, r²SCAN can turn an insulating sulfide or selenide with moments into a metal, as r²SCAN did GaV₄S₈ in our tests, though most such metals had no gap in HSE06 either.", "r²SCAN can give a metal moments that are too large, or that the real one lacks, and can choose the wrong order."], "structure": {"cell": {"a": 6.822, "c": 9.607}, "sites": [["Co", "4a", 0, 0.2477, 0], ["Co", "4c", 0.2451, 0.2451, 0.375], ["Mn", "4b", 0.5, 0.2455, 0], ["S", "8d", 0.0161, 0.2379, 0.7635], ["S", "8d", 0.2403, 0.483, 0.9971]], "relaxed_in": "r²SCAN", "starting_structure": "a calculated one from the Open Quantum Materials Database"}, "values": {"filled_shells": {"Co 3d": {"electrons_per_atom": 7.6, "centre_eV": -2.32, "lower_mark_eV": -4.8, "upper_mark_eV": -0.8}, "Mn 3d": {"electrons_per_atom": 5.3, "centre_eV": -3.53, "lower_mark_eV": -5.3, "upper_mark_eV": -1.5}, "S 3p": {"electrons_per_atom": 4.7, "centre_eV": -4.07, "lower_mark_eV": -6.3, "upper_mark_eV": -1.4}}, "states_at_the_fermi_level_per_eV_per_atom": 0.32, "mean_states_per_eV_per_atom_in_ranges_from_the_fermi_level": {"−1.5 to 0 eV": 0.79, "−0.3 to 0 eV": 0.41, "0 to 0.3 eV": 0.29, "0 to 1.5 eV": 0.54}, "shares_at_the_fermi_level_percent": {"Co 3d": 49, "S 3p": 27, "Mn 3d": 15, "the rest": 8}, "states_at_the_fermi_level_per_eV_per_atom_of_its_element": {"Co 3d": 0.56, "Mn 3d": 0.34, "S 3p": 0.15}}, "ground_state": {"method": "r²SCAN", "program": "our DFT code", "energy_above_hull_meV_per_atom": 30, "magnetic_order": "ferrimagnetic"}, "notes_on_the_results": {"notes": ["Within 1.5 eV of the Fermi level the density of states, per eV and atom and averaged over about 0.1 eV, is highest (1.52) at −1.45 eV. It stays above half of that from −1.68 to −0.98 eV, which reaches beyond those 1.5 eV. Within 1.5 eV of the Fermi level it is lowest (0.25) at +0.70 eV.", "The remaining notes are on the crystal's structure and ground state.", "Another structure of this formula, one built by analogy with a form of NiCo₂S₄, in space group Fd-3m, lies 18 meV per atom below the crystal."]}, "run_times": {"this_property": ["Our DFT code, r²SCAN single point with density of states (28 atoms, 100 k-points, 700-point k-mesh for the density of states, spin-polarised): 5.5 min on 16 vCPUs (AMD EPYC)."]}}